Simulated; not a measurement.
{"material": "Ti₅Si₃ on InP(110)", "family": "semiconductors under one contact", "design": {"semiconductor": "InP", "face": "(110)", "contact": "Ti5Si3"}, "name": "Ti₅Si₃ on InP(110)", "semiconductor": "InP", "semiconductor_face": "(110)", "contact": "Ti5Si3", "contact_structure": "Mn₅Si₃ type", "contact_space_group": "P6_3/mcm", "spin": "none, so any magnetic order is left out", "terminating_element": null, "segregated_element": null, "method": "Periodic cells of alternating semiconductor and contact, each with two interfaces and its own orientation of the contact, which takes the strain. The learned potential PET-MAD chose each cell's endings and arrangement. Our DFT code then relaxed all but the semiconductor's middle in r²SCAN (PAW, 480 eV). A barrier joins r²SCAN's Fermi level to the bulk's HSE06 band edges through the electrostatic potential in that middle, with spin–orbit coupling in the valence edge. It and the interface energy are means of the cell's two interfaces. The interface energy is against the bulk semiconductor and the strained contact, whose strain energy is the learned potential's, at the chemical potentials given, and against the pure element for any added atoms. A relaxation has settled once its forces are under 0.12 eV/Å and the next step promises under 0.03 eV, or once they are under 0.35 eV/Å and two steps have gained under 0.03 eV.", "check_against_measurements": {"summary": "The calculated electron barriers were compared with 84 published values, for cleanly laid metals and a few silicides on 16 semiconductors, and their difference between two semiconductors under one contact was 0.42 eV off (root mean square), or 0.38 eV without two partly finished cases. Diamond, SiC, GaN and ZnO were then set aside, as their barriers had been 0.6 to 1.2 eV off in separate checks of changing the contact, and on the other eleven it was 0.30 eV off, against 0.58 eV for predicting none, with barriers that were 0.16 eV too low on average, and nearly 0.4 eV on ZnS, ZnTe and CdTe. The difference between two contacts on one III–V crystal was worse than predicting none, and so was that between two nitrides or other such compounds on Si or Ge. On Ge, counting a later comparison, six of the seven contacts that were calculated under 0.35 eV measure 0.49 to 0.60. The ordered alloys, InAs, GaSb, AlSb, AlP, BP, BAs, BeTe, CdSe, the polar faces of CdS, compound contacts on any of these but Si and Ge, hole barriers, interface energies and the effect of changing the face are unchecked.", "properties": {"electron barrier": {"bar": "missed, with an error in a change of 0.42 eV, against a bar of 0.40 and 1.50 for predicting no change, once two partly finished cases are counted", "least_change_taken_as_resolved": "0.45 eV"}}, "failed": {"a barrier's change between two contacts on one III–V crystal": "an error in a change of 0.22 eV, against a bar of 0.40 and 0.17 for predicting no change", "a barrier's change between two nitrides or other such compounds on Si or Ge": "an error in a change of 0.36 eV, against a bar of 0.40 and 0.26 for predicting no change"}}, "notes": ["every interface is clean and at 0 K; the search lets the outer 3 to 4 Å of each crystal mix, which for a reactive metal can take up most or all of the contact, as that may be only 11 Å thick", "the search is short and can miss the lowest arrangement, and the barriers have no image lowering or band bending", "the k-mesh is shifted to leave out the zone's centre, so states at a band's very edge aren't sampled; a negative barrier means that the Fermi level lies in the band, and its size is rough", "VASP supplied the band edges' small steps from the k-mesh to the true extrema, and the spin–orbit shift"], "caution": "Some of these results are doubtful; see the notes after them.", "electron_barrier_eV": 0.19, "hole_barrier_eV": 1.14, "hse06_band_gap_eV": 1.34, "interface_energy_J_per_m2": 0.36, "values_are": "means over the cells", "cells_without_a_result": 0, "barrier_standard_error_eV": 0.28, "barrier_standard_error_is": "from the difference between a cell's two interfaces", "chemical_potentials_against_the_elements_eV": {"In": -0.38, "P": -0.38, "Ti": -0.65, "Si": -1.08}, "cells": [{"contact_face": "(10-10)", "contact_strains_percent": [0.0, -2.9], "area_angstrom2": 73.9, "formula": "In37P39Si24Ti50", "electron_barrier_eV": 0.19, "hole_barrier_eV": 1.14, "interface_energy_J_per_m2": 0.36, "rough_electron_barriers_at_the_semiconductors_upper_and_lower_faces_from_the_field_in_its_middle_eV": [0.47, -0.08], "k_mesh": [4, 4, 1], "largest_force_eV_per_angstrom": 0.065, "relaxation_settled": true, "thickest_mixed_layer_angstrom": 2.0, "contact_atoms": 74, "contact_atoms_over_3.6_angstrom_from_the_semiconductors": 48, "structure_from_the_learned_potential": {"lattice_angstrom": [[4.174, 5.904, 0.0], [-8.349, 5.904, 0.0], [-3.171, 1.41, 41.158]], "species": ["Ti", "Ti", "Ti", "Ti", "Ti", "Ti", "Ti", "Ti", "Si", "Si", "Si", "Si", "Si", "Si", "Si", "Si", "Ti", "Ti", "Ti", "Ti", "Ti", "Ti", "Ti", "Ti", "Ti", "P", "P", "In", "In", "In", "P", "P", "In", "In", "P", "In", "P", "P", "P", "P", "In", "In", "In", "In", "In", "In", "P", "P", "P", "In", "In", "In", "P", "P", "P", "In", "In", "In", "P", "P", "P", "In", "In", "In", "P", "P", "P", "In", "In", "In", "P", "P", "P", "In", "In", "In", "P", "P", "P", "In", "P", "P", "In", "P", "In", "P", "P", "In", "In", "In", "P", "In", "In", "In", "In", "Ti", "P", "P", "P", "P", "P", "P", "Ti", "Ti", "Ti", "Ti", "Ti", "Ti", "Ti", "Ti", "Si", "Si", "Si", "Si", "Ti", "Ti", "Ti", "Ti", "Ti", "Ti", "Ti", "Ti", "Ti", "Ti", "Ti", "Ti", "Si", "Si", "Si", "Si", "Si", "Si", "Si", "Si", "Ti", "Ti", "Ti", "Ti", "Ti", "Ti", "Ti", "Ti", "Si", "Si", "Si", "Si", "Ti", "Ti", "Ti", "Ti"], "cartesian_positions_angstrom": [[-3.67, 6.53, -16.815], [-4.669, 9.489, -16.788], [-0.501, 6.53, -16.777], [0.508, 3.563, -16.75], [-4.192, 3.563, -16.235], [0.024, 0.612, -16.229], [-6.255, 5.045, -16.223], [-2.074, 2.112, -16.193], [-1.929, 4.697, -15.843], [1.896, 5.447, -15.84], [-5.978, 7.615, -15.783], [-2.34, 8.374, -15.747], [-4.37, 5.508, -14.51], [0.202, 7.58, -14.465], [-3.932, 10.488, -14.467], [-0.184, 2.462, -14.431], [-0.014, 4.974, -14.196], [2.103, 3.611, -13.92], [-2.056, 6.487, -13.822], [-4.147, 8.005, -13.721], [-6.728, 6.558, -13.588], [-2.58, 3.596, -13.579], [-1.606, 9.463, -13.529], [2.572, 6.516, -13.532], [0.008, 2.881, -11.947], [-5.938, 8.16, -11.873], [-2.276, 7.85, -11.775], [-4.436, 5.518, -11.774], [-3.929, 11.101, -11.672], [-0.01, 6.029, -11.647], [-2.335, 2.06, -11.628], [0.023, 4.455, -9.522], [-2.061, 8.812, -9.385], [-6.201, 8.856, -9.382], [-4.238, 4.543, -9.365], [-2.158, 3.085, -9.31], [-4.137, 10.294, -9.274], [2.082, 7.394, -7.332], [-2.057, 7.34, -7.316], [-6.276, 7.394, -7.318], [0.024, 5.875, -7.314], [-0.004, 0.032, -7.265], [-4.188, 5.932, -7.26], [-2.087, 8.855, -5.218], [-6.262, 8.855, -5.218], [-2.087, 2.952, -5.218], [-4.174, 4.428, -5.218], [-4.174, 10.331, -5.218], [0.0, 4.428, -5.218], [-4.174, 5.904, -3.131], [-4.174, 11.807, -3.131], [0.0, 5.904, -3.131], [-2.087, 7.38, -3.131], [-6.262, 7.38, -3.131], [2.087, 7.38, -3.131], [-2.087, 8.855, -1.044], [-6.262, 8.855, -1.044], [-2.087, 2.952, -1.044], [-4.174, 4.428, -1.044], [-4.174, 10.331, -1.044], [0.0, 4.428, -1.044], [-4.174, 5.904, 1.044], [-8.349, 5.904, 1.044], [0.0, 5.904, 1.044], [-2.087, 7.38, 1.044], [-6.262, 7.38, 1.044], [2.087, 7.38, 1.044], [-2.087, 8.855, 3.131], [-6.262, 8.855, 3.131], [-2.087, 2.952, 3.131], [-4.174, 4.428, 3.131], [-4.174, 10.331, 3.131], [0.0, 4.428, 3.131], [-4.174, 5.904, 5.218], [-8.349, 5.904, 5.218], [0.0, 5.904, 5.218], [-2.087, 7.38, 5.218], [-6.262, 7.38, 5.218], [2.087, 7.38, 5.218], [-2.17, 2.999, 7.214], [-4.18, 10.248, 7.262], [-0.038, 4.372, 7.252], [-6.281, 8.827, 7.277], [-4.155, 4.564, 7.424], [-2.021, 8.85, 7.433], [2.081, 7.249, 9.118], [-6.35, 7.2, 9.225], [0.057, 5.722, 9.37], [-4.236, 11.601, 9.408], [-4.092, 5.95, 9.763], [-2.41, 8.143, 9.976], [-2.875, 2.937, 10.921], [1.652, 2.426, 11.401], [-1.128, 6.587, 11.712], [-4.728, 10.473, 11.96], [-1.188, 9.602, 11.926], [-0.754, 3.209, 12.321], [-5.125, 6.062, 12.389], [-2.902, 8.986, 13.733], [-3.446, 3.908, 13.825], [1.28, 6.018, 13.849], [-7.568, 6.87, 13.976], [-5.253, 7.938, 13.966], [-3.18, 6.43, 14.005], [1.05, 3.515, 14.013], [-1.071, 4.943, 14.072], [-0.556, 7.82, 14.353], [-1.556, 2.078, 14.438], [-5.774, 5.026, 14.581], [-4.73, 10.936, 14.718], [-1.687, 6.358, 16.187], [-4.623, 6.611, 16.213], [-0.462, 3.6, 16.217], [-5.846, 9.271, 16.23], [-3.08, 8.762, 16.244], [-3.223, 4.166, 16.281], [1.042, 5.792, 16.314], [-7.36, 7.151, 16.361], [-5.747, 5.019, 17.872], [-1.579, 2.041, 17.884], [-0.566, 7.921, 17.865], [-4.744, 10.866, 17.886], [-5.242, 7.938, 18.408], [-1.074, 4.986, 18.376], [-3.151, 6.467, 18.386], [1.012, 3.504, 18.411], [-2.918, 9.013, 18.794], [1.24, 6.055, 18.824], [-3.39, 3.916, 18.81], [-7.564, 6.861, 18.846], [-5.012, 6.05, 20.198], [-0.846, 3.102, 20.207], [-1.296, 6.865, 20.192], [-5.479, 9.82, 20.218], [-1.072, 9.41, 20.606], [3.096, 6.458, 20.612], [-3.158, 10.88, 20.619], [1.014, 7.941, 20.618], [-3.659, 7.956, 21.12], [0.51, 5.002, 21.132], [-2.654, 4.969, 21.13], [-6.827, 7.916, 21.143], [-3.78, 3.388, 22.775], [-7.963, 6.328, 22.762], [-2.535, 9.529, 22.774], [1.637, 6.587, 22.765], [-5.21, 5.798, 22.763], [-1.024, 2.852, 22.791], [-1.112, 7.123, 22.762], [-5.297, 10.066, 22.805]]}, "structure_relaxed_in_r2scan": {"lattice_angstrom": [[4.174, 5.904, 0.0], [-8.349, 5.904, 0.0], [-3.155, 1.401, 41.134]], "species": ["Ti", "Ti", "Ti", "Ti", "Ti", "Ti", "Ti", "Ti", "Si", "Si", "Si", "Si", "Si", "Si", "Si", "Si", "Ti", "Ti", "Ti", "Ti", "Ti", "Ti", "Ti", "Ti", "Ti", "P", "P", "In", "In", "In", "P", "P", "In", "In", "P", "In", "P", "P", "P", "P", "In", "In", "In", "In", "In", "In", "P", "P", "P", "In", "In", "In", "P", "P", "P", "In", "In", "In", "P", "P", "P", "In", "In", "In", "P", "P", "P", "In", "In", "In", "P", "P", "P", "In", "In", "In", "P", "P", "P", "In", "P", "P", "In", "P", "In", "P", "P", "In", "In", "In", "P", "In", "In", "In", "In", "Ti", "P", "P", "P", "P", "P", "P", "Ti", "Ti", "Ti", "Ti", "Ti", "Ti", "Ti", "Ti", "Si", "Si", "Si", "Si", "Ti", "Ti", "Ti", "Ti", "Ti", "Ti", "Ti", "Ti", "Ti", "Ti", "Ti", "Ti", "Si", "Si", "Si", "Si", "Si", "Si", "Si", "Si", "Ti", "Ti", "Ti", "Ti", "Ti", "Ti", "Ti", "Ti", "Si", "Si", "Si", "Si", "Ti", "Ti", "Ti", "Ti"], "cartesian_positions_angstrom": [[-3.702, 6.579, -16.813], [-4.678, 9.502, -16.781], [-0.515, 6.542, -16.788], [0.486, 3.594, -16.746], [-4.209, 3.59, -16.237], [0.006, 0.609, -16.221], [-6.259, 5.072, -16.201], [-2.077, 2.15, -16.176], [-1.969, 4.73, -15.844], [1.869, 5.475, -15.833], [-6.033, 7.658, -15.774], [-2.333, 8.388, -15.757], [-4.365, 5.537, -14.513], [0.166, 7.588, -14.475], [-3.942, 10.507, -14.463], [-0.146, 2.457, -14.438], [-0.052, 4.962, -14.236], [2.095, 3.655, -13.867], [-2.061, 6.498, -13.803], [-4.165, 8.032, -13.74], [-6.721, 6.556, -13.572], [-2.602, 3.6, -13.582], [-1.624, 9.499, -13.549], [2.583, 6.515, -13.54], [0.006, 2.845, -11.951], [-5.931, 8.107, -11.851], [-2.341, 7.874, -11.803], [-4.398, 5.416, -11.773], [-3.996, 11.021, -11.71], [0.069, 5.896, -11.688], [-2.335, 2.016, -11.629], [0.045, 4.415, -9.516], [-2.072, 8.804, -9.404], [-6.162, 8.836, -9.376], [-4.24, 4.532, -9.356], [-2.162, 3.078, -9.319], [-4.126, 10.313, -9.295], [2.083, 7.39, -7.326], [-2.056, 7.346, -7.314], [-6.264, 7.388, -7.297], [0.024, 5.868, -7.329], [0.004, 0.034, -7.28], [-4.179, 5.931, -7.262], [-2.087, 8.855, -5.218], [-6.262, 8.855, -5.218], [-2.087, 2.952, -5.218], [-4.174, 4.428, -5.218], [-4.174, 10.331, -5.218], [0.0, 4.428, -5.218], [-4.174, 5.904, -3.131], [-4.174, 11.807, -3.131], [0.0, 5.904, -3.131], [-2.087, 7.38, -3.131], [-6.262, 7.38, -3.131], [2.087, 7.38, -3.131], [-2.087, 8.855, -1.044], [-6.262, 8.855, -1.044], [-2.087, 2.952, -1.044], [-4.174, 4.428, -1.044], [-4.174, 10.331, -1.044], [0.0, 4.428, -1.044], [-4.174, 5.904, 1.044], [-8.349, 5.904, 1.044], [0.0, 5.904, 1.044], [-2.087, 7.38, 1.044], [-6.262, 7.38, 1.044], [2.087, 7.38, 1.044], [-2.087, 8.855, 3.131], [-6.262, 8.855, 3.131], [-2.087, 2.952, 3.131], [-4.174, 4.428, 3.131], [-4.174, 10.331, 3.131], [0.0, 4.428, 3.131], [-4.174, 5.904, 5.218], [-8.349, 5.904, 5.218], [0.0, 5.904, 5.218], [-2.087, 7.38, 5.218], [-6.262, 7.38, 5.218], [2.087, 7.38, 5.218], [-2.158, 2.997, 7.224], [-4.182, 10.242, 7.264], [-0.026, 4.371, 7.233], [-6.28, 8.817, 7.29], [-4.16, 4.553, 7.417], [-2.026, 8.834, 7.463], [2.069, 7.258, 9.124], [-6.381, 7.169, 9.228], [0.085, 5.678, 9.378], [-4.283, 11.584, 9.427], [-4.116, 5.943, 9.739], [-2.464, 8.127, 9.973], [-2.943, 2.834, 10.992], [1.626, 2.423, 11.391], [-1.149, 6.522, 11.69], [-4.783, 10.443, 11.99], [-1.244, 9.55, 11.954], [-0.773, 3.25, 12.347], [-5.059, 6.058, 12.393], [-2.886, 9.009, 13.77], [-3.426, 3.931, 13.868], [1.28, 6.046, 13.852], [-7.554, 6.867, 13.931], [-5.242, 7.956, 13.951], [-3.169, 6.463, 14.007], [1.084, 3.535, 13.987], [-1.073, 4.94, 14.098], [-0.548, 7.831, 14.259], [-1.561, 2.102, 14.462], [-5.745, 5.027, 14.598], [-4.714, 10.987, 14.774], [-1.677, 6.397, 16.17], [-4.633, 6.637, 16.204], [-0.43, 3.602, 16.211], [-5.836, 9.295, 16.22], [-3.088, 8.766, 16.247], [-3.212, 4.206, 16.289], [1.039, 5.804, 16.302], [-7.344, 7.184, 16.321], [-5.747, 5.04, 17.861], [-1.569, 2.054, 17.86], [-0.563, 7.946, 17.857], [-4.745, 10.88, 17.888], [-5.234, 7.954, 18.39], [-1.072, 5.004, 18.35], [-3.143, 6.478, 18.366], [1.018, 3.528, 18.403], [-2.909, 9.027, 18.789], [1.234, 6.083, 18.811], [-3.382, 3.936, 18.813], [-7.56, 6.878, 18.818], [-5.002, 6.062, 20.19], [-0.85, 3.121, 20.198], [-1.288, 6.883, 20.178], [-5.473, 9.831, 20.216], [-1.066, 9.427, 20.604], [3.1, 6.475, 20.594], [-3.15, 10.899, 20.614], [1.017, 7.957, 20.62], [-3.653, 7.974, 21.095], [0.518, 5.014, 21.108], [-2.646, 4.987, 21.119], [-6.826, 7.927, 21.11], [-3.777, 3.417, 22.766], [-7.968, 6.364, 22.747], [-2.53, 9.525, 22.759], [1.648, 6.582, 22.752], [-5.234, 5.803, 22.747], [-1.04, 2.851, 22.772], [-1.083, 7.148, 22.749], [-5.282, 10.097, 22.781]]}}], "notes_on_the_results": {"notes": ["the chemical potentials given are in the middle of the range that the two crystals allow; the search could add or remove atoms at those, as if from a reservoir, and the interface energy includes what that gained; had the two crystals been their only source, with pure elements left over, the same cells would give about 1.1 J/m², or less if those elements reacted in turn", "at electron barriers under 0.09 eV the Fermi level is inside r²SCAN's own conduction band, whose electrons may hold the barrier up", "in its cell the two crystals have mixed, so the interface isn't abrupt: the barrier there is that of the mixed layer found, and not of the contact's own crystal and face, and the interface energy includes the heat of that reaction, as far as this thin cell and short search let it go"]}, "run_times": ["structure search with the learned potential PET-MAD (150 atoms): 930 s on 16 vCPUs (AMD EPYC).", "r²SCAN relaxation in our DFT code (150 atoms): 186 s on 16 vCPUs (AMD EPYC).", "r²SCAN single point in our DFT code (150 atoms): 932 s on 16 vCPUs (AMD EPYC)."]}